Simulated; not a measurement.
{"title": "Ir dissolved in PtAl₂", "series": ["Guests in PtAl₂, on the Al site", "Guests in PtAl₂, on the Pt site", "Ir in intermetallic compounds, on a host atom's site"], "method": "Plane-wave PAW DFT in our DFT code, in a neutral periodic cell of the ideal crystal, of fixed size, at 0 K, with no zero-point energy or spin–orbit coupling. The learned potential PET-OMat-S 1.0 proposed starting structures, and gives none of the values. r²SCAN relaxed them with quicker settings: a 2×2×2 k-mesh, a smearing of 0.2 eV, coarser grids, larger cores for a host's late metals, and plane waves that fade out around 390 eV. r²SCAN's energies are single points at those structures, on a 6×6×6 mesh (interpolated from a coarser one) with that cutoff at 570 eV and a search for lower electronic and magnetic states, and are extrapolated from a smearing of 0.1 eV to none. PBEsol, RPBE and optB86b-vdW gave single points on the coarse mesh, with spin only where r²SCAN has moments and with those structures stretched to each one's own lattice, and take r²SCAN's correction for the mesh.", "definitions": "A solution energy is that of putting one guest atom in the crystal, and is positive where that costs energy. The guest comes from face-centred cubic Ir. A removed host atom goes to a reservoir at either of two limits. Each is where the host meets that pure element (face-centred cubic Pt; face-centred cubic Al) or, if that comes first, where the other element's vacancies cost nothing. Each method has its own limits, which are named as in r²SCAN. These are outer bounds, which ignore antisites, the host's other compounds and any that the guest would form. A relaxation volume is by how much the defect would swell a free crystal, from the cell's pressure. The strain energy is roughly what that swelling would take off the solution energy, and hasn't been taken off. A route's highest saddle includes the making of any vacancy, and so is its activation energy in equilibrium, along its easiest direction. Routes and sites that aren't listed aren't compared, and may be lower.", "known_errors": "These solution energies haven't been checked against measurements. In compounds, activation energies were on average 51% off the measured ones, and 9 of 10 were too high. That misses our mark for the values. In tests, a final mesh 1.6 times as dense moved 9 solution energies by 0.03 eV on average (0.9% of their size, and 0.06 eV at most). Cells of twice the size moved 15 solution energies by 0.05 eV on average (1.4% of their size, and 0.19 eV at most). VASP in our DFT code's place moved 9 solution energies by 0.01 eV on average (0.3% of their size, and 0.03 eV at most).", "doubts": ["Some of these results are doubtful; see the notes after them."], "host": {"name": "PtAl₂", "structure": "fluorite", "space_group": "Fm-3m (225)", "r²SCAN lattice constants, Å": [5.906, 5.906, 5.906], "r²SCAN bulk modulus, GPa": 141, "supercell": "96 sites, at least 11.81 Å from their images", "formation energy, eV per atom": {"r²SCAN": -0.97, "PBEsol": -0.87, "RPBE": -0.88, "optB86b-vdW": -0.88}, "r²SCAN mean Bader charges, e": {"Pt": -4.03, "Al": 2.02}, "r²SCAN chemical potentials, in eV from the pure elements'": {"Pt-rich": {"Pt": 0.0, "Al": -1.45}, "Al-rich": {"Pt": -2.9, "Al": 0.0}}}, "sites": {"on the Pt site": {"solution energy, eV": {"against pure Pt": {"r²SCAN": 0.58, "PBEsol": 0.64, "RPBE": 0.54, "optB86b-vdW": 0.56}, "Pt-rich": {"r²SCAN": 0.58, "PBEsol": 0.64, "RPBE": 0.54, "optB86b-vdW": 0.56}, "Al-rich": {"r²SCAN": -2.32, "PBEsol": -1.95, "RPBE": -2.1, "optB86b-vdW": -2.1}}, "agreement": "r²SCAN, PBEsol, RPBE and optB86b-vdW put its value against pure Pt from 0.54 to 0.64 eV, a spread of 17% of r²SCAN's value.", "in r²SCAN": {"guest's nearest atoms' distances, Å": {"Al": [2.52, 2.52, 2.52, 2.52, 2.52, 2.52, 2.52, 2.52]}, "guest's Bader charge, e": -4.53, "guest's Bader volume, Å³": 39.8, "guest's moment, μB": 0.0, "relaxation volume, Å³": -1.1, "those distances in the perfect crystal, Å": {"Al": [2.56, 2.56, 2.56, 2.56, 2.56, 2.56, 2.56, 2.56]}, "guest's distance from the site, Å": 0.0, "largest move of a host atom, Å": 0.03, "strain energy of the fixed cell, eV": 0.0, "atoms around the guest (x y z from it, Å)": "Al 1.46 -1.46 -1.46; Al -1.46 -1.46 -1.46; Al 1.46 -1.46 1.46; Al 1.46 1.46 -1.46; Al -1.46 1.46 -1.46; Al -1.46 -1.46 1.46; Al 1.46 1.46 1.46; Al -1.46 1.46 1.46"}}, "on the Al site": {"solution energy, eV": {"against pure Al": {"r²SCAN": 1.72, "PBEsol": 1.79, "RPBE": 1.61, "optB86b-vdW": 1.77}, "Pt-rich": {"r²SCAN": 0.27, "PBEsol": 0.49, "RPBE": 0.29, "optB86b-vdW": 0.44}, "Al-rich": {"r²SCAN": 1.72, "PBEsol": 1.79, "RPBE": 1.61, "optB86b-vdW": 1.77}}, "agreement": "r²SCAN, PBEsol, RPBE and optB86b-vdW put its value against pure Al from 1.61 to 1.79 eV, a spread of 10% of r²SCAN's value.", "in r²SCAN": {"guest's nearest atoms' distances, Å": {"Pt": [2.6, 2.6, 2.6, 2.6], "Al": [2.9, 2.91, 2.91, 2.91, 2.91, 2.91]}, "guest's Bader charge, e": -0.66, "guest's Bader volume, Å³": 22.5, "guest's moment, μB": 0.0, "relaxation volume, Å³": -0.8, "those distances in the perfect crystal, Å": {"Pt": [2.56, 2.56, 2.56, 2.56], "Al": [2.95, 2.95, 2.95, 2.95, 2.95, 2.95]}, "guest's distance from the site, Å": 0.0, "largest move of a host atom, Å": 0.05, "strain energy of the fixed cell, eV": 0.0, "atoms around the guest (x y z from it, Å)": "Pt 1.50 1.50 1.50; Pt 1.50 -1.50 -1.50; Pt -1.50 -1.50 1.50; Pt -1.50 1.50 -1.50; Al -2.90 0.00 0.00; Al 0.00 0.00 2.91; Al 0.00 2.91 0.00; Al 0.00 0.00 -2.91; Al 0.00 -2.91 0.00; Al 2.91 0.00 0.00"}}}, "compared": {"Pt-rich": {"lowest of these sites": {"r²SCAN": "Al site", "PBEsol": "Al site", "RPBE": "Al site", "optB86b-vdW": "Al site"}, "each route's highest saddle over the guest on its lowest site, or in a pair with a vacancy where that lies lower, eV": {"by Al vacancies": {"PBEsol": 2.39, "RPBE": 2.12, "optB86b-vdW": 2.08}}, "such a pair's depth under the lowest site, with its vacancy paid for and with no clusters, eV": {"on Al sites": {"r²SCAN": 0.06, "PBEsol": -0.21, "RPBE": 0.2, "optB86b-vdW": -0.06}}}, "Al-rich": {"lowest of these sites": {"r²SCAN": "Pt site", "PBEsol": "Pt site", "RPBE": "Pt site", "optB86b-vdW": "Pt site"}, "each route's highest saddle over the guest on its lowest site, eV": {"by Al vacancies": {"r²SCAN": 7.84, "PBEsol": 7.44, "RPBE": 6.94, "optB86b-vdW": 7.27}}}}, "notes_on_the_results": {"doubts": ["The route by Al vacancies has doubts, which its own record lists."]}, "run_times": ["r²SCAN relaxation of the perfect supercell, in our DFT code (96 atoms): 54 s on 16 vCPUs (Intel Xeon).", "r²SCAN single points at the full cutoff, on the fine mesh with a search for lower electronic states, and on the coarse mesh, in our DFT code, 3 runs (96 atoms): 28 to 35 s each on one H100.", "single points in PBEsol, RPBE, optB86b-vdW, in our DFT code, 3 runs (96 atoms): 10 to 16 s each on one H100.", "relaxations of a reference crystal or molecule in each functional, in our DFT code, 8 runs (1 to 3 atoms): 6 to 15 s each on 8 vCPUs (AMD EPYC).", "a search for single sites' forms with the learned potential PET-OMat-S 1.0, which only proposes structures, 2 runs (96 atoms): 39 to 57 s each on 4 vCPUs (AMD EPYC).", "r²SCAN relaxations of one site, in our DFT code, 2 runs (96 atoms): 76 to 83 s each on 8 vCPUs (AMD EPYC 9755)."]}